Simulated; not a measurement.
{"formula": "TaAgAu4", "space_group": "P4/mmm", "property": "orbital make-up of the electronic states", "method": {"name": "r²SCAN, with Löwdin's projections of the states", "program": "our DFT code", "known_error": "In our tests on 61 crystals, our DFT code and VASP agreed within 0.05 eV on a centre and 1 point on a share nine times in ten, but another choice of orbitals often changes a share by 10 to 60% of itself, and typically moves a centre by 0.1 eV, or by 0.3 for an early metal's d and 0.7 for a metal's p."}, "notes": ["Our DFT code projects the states on free atoms' orbitals, made orthogonal by Löwdin's method, and our own script averages over energy, so counts and shares are approximate.", "A shell's centre is the mean energy of the middle 80% of its filled states, over all its element's atoms, and its marks are the means around their 10% and 90% points. Its count includes its share of the bonds, so a formally empty shell has one too.", "Energies are from the Fermi level, and states are counted down to −12 eV, or −17 for Ta 5d. A shell may have gaps between its marks, so its centre is a mean and needn't be a level. Weight in a distant band can pull a mark far out, and the centre too.", "Densities of states are of both spins, and are converged to about 5%, except beside narrow peaks and in dips. Those at the Fermi level are averaged over about 0.1 eV, so beside a steep edge they take in its tail.", "These states are calculated without spin–orbit coupling, which would split Au 5d and Ta 5d."], "caution": "Some of these results are doubtful; see the notes after them.", "values": {"filled_shells": {"Ta 5d": {"electrons_per_atom": 4.1, "centre_eV": -2.69, "lower_mark_eV": -6.5, "upper_mark_eV": -0.4}, "Ag 4d": {"electrons_per_atom": 9.9, "centre_eV": -4.56, "lower_mark_eV": -6.1, "upper_mark_eV": -2.9}, "Au 5d": {"electrons_per_atom": 9.7, "centre_eV": -4.67, "lower_mark_eV": -6.6, "upper_mark_eV": -2.6}}, "states_at_the_fermi_level_per_eV_per_atom": 0.44, "mean_states_per_eV_per_atom_in_ranges_from_the_fermi_level": {"−1.5 to 0 eV": 0.44, "−0.3 to 0 eV": 0.45, "0 to 0.3 eV": 0.39, "0 to 1.5 eV": 0.39}, "shares_at_the_fermi_level_percent": {"Ta 5d": 41, "Au 5d": 17, "Ag 4d": 2, "the rest": 40}, "states_at_the_fermi_level_per_eV_per_atom_of_its_element": {"Ta 5d": 1.07, "Ag 4d": 0.04, "Au 5d": 0.11}}, "structure": {"cell": {"a": 2.928, "c": 12.198}, "sites": [["Ta", "1a", 0, 0, 0], ["Ag", "1d", 0.5, 0.5, 0.5], ["Au", "2g", 0, 0, 0.3338], ["Au", "2h", 0.5, 0.5, 0.1609]], "relaxed_in": "r²SCAN", "starting_structure": "a calculated one from the Alexandria database"}, "ground_state": {"method": "r²SCAN", "program": "our DFT code", "energy_above_hull_meV_per_atom": 14, "magnetic_order": "none"}, "notes_on_the_results": {"notes": ["Within 1.5 eV of the Fermi level the density of states, per eV and atom and averaged over about 0.1 eV, is highest (0.50) at −1.15 eV. Within 1.5 eV of the Fermi level it is lowest (0.35) at +1.15 eV.", "The rest of the states lies in shells that aren't named, such as most elements' outer s, or in no orbital, as between the atoms. At the Fermi level it is so large that the named shells are a poor description. Most metals' empty p shells aren't projected on, so their neighbours' counts and shares take in part of that weight."]}, "run_times": {"this_property": ["Our DFT code, r²SCAN single point with density of states (6 atoms, 432 k-points, 2,904-point k-mesh for the density of states): 34 s on 4 vCPUs (AMD EPYC)."]}}